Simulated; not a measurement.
{"formula": "BaAgScTe2Se", "space_group": "Cmcm", "property": "point defect", "of": {"defect": "Te vacancy"}, "method": {"name": "DD-RSH-CAM supercell at one k-point, with the atoms held where r²SCAN+rVV10 left them after a search in PBEsol, and corrected for its size", "program": "VASP 6.6.1, with our DFT code for the band gap and the permittivities, and pydefect 0.10.1 for the correction", "known_error": "Seven anion vacancies' levels were 0.2 eV from measured ones on average."}, "notes": ["Only the nearest neighbours are listed, so longer bonds may be left out.", "The remaining notes are on the crystal's structure and ground state.", "r²SCAN+rVV10 puts Cu's and Ag's filled d levels too high, so such a compound's gap is typically 0.6 to 1.1 eV too narrow, and can close.", "With spin–orbit coupling a gap in r²SCAN+rVV10 is usually too narrow, so it needn't be nearer the real one than the gap without."], "caution": "Some of these results are doubtful; see the notes after them.", "structure": {"cell": {"a": 4.347, "b": 14.564, "c": 10.768}, "sites": [["Ag", "4c", 0, 0.472, 0.25], ["Ba", "4c", 0, 0.7425, 0.25], ["Sc", "4a", 0, 0, 0], ["Te", "8f", 0, 0.3635, 0.0432], ["Se", "4c", 0, 0.0722, 0.25]], "relaxed_in": "r²SCAN+rVV10", "starting_structure": "a calculated one from the Open Quantum Materials Database"}, "values": {"host_band_gap_eV": 1.43, "stable_charges": [2, 1, 0], "further_charges_may_be_stable": true, "transition_levels": [{"charges": "+2/+1", "above_valence_band_eV": 0.74, "below_conduction_band_eV": 0.69}, {"charges": "+1/0", "above_valence_band_eV": 0.83, "below_conduction_band_eV": 0.6}]}, "ground_state": {"method": "r²SCAN+rVV10", "program": "our DFT code", "energy_above_hull_meV_per_atom": 46, "magnetic_order": "none"}, "notes_on_the_results": {"notes": ["By its imaginary polar vibration the perfect crystal would distort at 0 K, and these numbers are for the undistorted form.", "Charges from +2 to 0 were calculated, in a supercell of 48 atoms whose images lie 9.8 Å apart. There, at one mean-value k-point, away from Γ, VASP relaxed six defect structures with PBEsol, and then, with r²SCAN+rVV10, the best at each charge that the defect held. A relaxation stops, often at its first step in the second functional, once it is predicted to gain under 4 meV more in the first or 8 meV in the second, and that gain is counted. One that runs out of steps may have up to 50 meV left. The size correction (after Kumagai and Oba) uses a static permittivity taken as 15 to over 200 by axis. In our DFT code's perturbation theory with r²SCAN a polar vibration is imaginary, at 23i cm⁻¹, so the crystal has no static permittivity of its own, and that vibration is taken as real and very soft.", "VASP then ran DD-RSH-CAM on three of the defect's structures and on the perfect cell, with the atoms held. Those are the states that were stable in r²SCAN or might become so, and the hybrid hasn't tested any other charge. The valence-band top is the perfect cell's highest level, moved by r²SCAN's step from its k-point to the true top, and the gap of 1.4 eV is DD-RSH-CAM's by our DFT code. These values leave out spin–orbit coupling, which narrows the ground state's gap by 0.15 eV. DD-RSH-CAM's share of exact exchange falls from 100% at short range to 11% at long range, which is the inverse of the crystal's electronic permittivity, and is half way between at 0.4 Å.", "As the Fermi level rises through the gap, the defect's charge goes from +2 to +1, then 0. (+2/+1) lies 0.74 eV above the valence-band top and 0.69 eV below the conduction-band bottom. (+1/0) lies 0.83 eV above the valence-band top and 0.60 eV below the conduction-band bottom. No negative state was found to be stable in the gap.", "Counting from the valence-band top, the study from r²SCAN+rVV10's energies, in HSE06's gap of 1.2 eV, has (+2/+1) at 0.52 eV; (+1/0) at 0.54 eV. That puts (+2/+1) 0.72 eV and (+1/0) 0.70 eV below HSE06's conduction-band bottom.", "At a charge of +2, its nearest Ag (at first 2.73 Å away) moves about 0.9 Å outwards, and its 2 nearest Sc (at first 2.98 Å away) move about 0.4 Å outwards. At a charge of +1, with one unpaired electron and 65% of the atoms' spin on one Ag and two Sc, its nearest Ag (at first 2.73 Å away) moves about 0.6 Å inwards, and its 2 nearest Sc (at first 2.98 Å away) move about 0.2 Å outwards. At a charge of 0, one Ag atom nearby moves 1.1 Å towards the site, and then has 2 Se at 2.93 Å, 2 Sc at 2.97 to 3.00 Å and 2 Te at 3.08 to 3.69 Å.", "No run was made at a negative charge, since the search stops where PBEsol shows no level of the defect's own for more electrons, so such a state isn't ruled out.", "The charge +1 is stable by only 0.04 eV, which is within this method's error, so it may not be stable at all."]}, "run_times": {"this_property": ["Our DFT code, r²SCAN DFPT permittivity and Born charges with their ground state (12 atoms, 80 k-points, 675-point k-mesh for the density and further k-points of its own for the field's response): 3.0 min on 16 vCPUs (AMD EPYC).", "Our DFT code, RPA@r²SCAN dielectric matrix at one q-point with its ground state (12 atoms, 3 k-points, 1,422 empty bands, 150 eV screening cutoff): 36 s on 16 vCPUs (AMD EPYC).", "Our DFT code, DD-RSH-CAM single point (12 atoms, 48 k-points): 2.9 min on 16 vCPUs (Intel Xeon).", "Our DFT code, DD-RSH-CAM's screened stand-in single point with band energies (12 atoms, 48 k-points, bands at 1 k-point): 3.0 min on 16 vCPUs (Intel Xeon).", "Our DFT code, r²SCAN single point, 2 runs (12 atoms): 11 s (48 k-points) and 18 s (120 k-points) on 4 vCPUs (AMD EPYC).", "Our DFT code, r²SCAN single point with band energies (12 atoms, 80 k-points, bands at 101 k-points): 14 s on 16 vCPUs (AMD EPYC).", "Our DFT code, r²SCAN single point with band energies, 2 runs (12 atoms): 19 s (80 k-points, bands at 18 k-points) and 27 s (81 k-points, bands at 4 k-points) on 4 vCPUs.", "Our DFT code, HSE06 single point with band energies (12 atoms, 48 k-points, bands at 1 k-point): 3.4 min on 16 vCPUs (Intel Xeon).", "Our DFT code, HSE06 single point (12 atoms, 48 k-points): 2.3 min on 16 vCPUs (Intel Xeon).", "Our DFT code, r²SCAN DFPT Γ-point phonons, permittivity and Born charges with their ground state (12 atoms, 80 k-points, 675-point k-mesh for the density and further k-points of its own for the field's response): 9.8 min on 16 vCPUs (Intel Xeon).", "Our DFT code, r²SCAN DFPT Γ-point phonons with their ground state (12 atoms, 288 k-points): 4.5 min on 16 vCPUs (Intel Xeon).", "pydefect, finite-size charge corrections, 10 runs: 2 to 4 s each on 4 vCPUs, summing to 29 s.", "Its runs, timed or not, include those on the perfect crystal, and the semilocal search for the defect's structures."]}}